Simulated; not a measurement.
{"series": "CH3CNHCH2*, on the clean faces of conductors", "what_changes": "the face", "about": "These values are gathered from the members' own records, and the series may have further members that aren't given here. A pair of members is compared in the methods that have both. The methods disagree on it if two put it in opposite orders, each by more than any stated margin, and it's otherwise too close to tell if one is within that margin. Signs are counted likewise. A percentage is null where the mean size is within the margin. Agreement between methods doesn't show that they're right.", "quantities": [{"quantity": "the energy of 3 CH4(g) + NH3(g) → CH3CNHCH2* + 4.5 H2(g), in eV", "methods_and_checks": ["Plane-wave PAW DFT. rev-vdW-DF2 made the structures and vibrations, from starts that learned potentials proposed, and r²SCAN+rVV10, optB88-vdW and RPBE are single points on those structures. optB88-vdW is close kin to rev-vdW-DF2, so their agreement shows little, and RPBE has no dispersion, so it binds large fragments too weakly. A star marks what is adsorbed. Each fragment is alone in its cell on a clean face, where a film that grows is crowded and rough. Energies are electronic, with no zero-point energy unless they say so. Against 9 binding energies of H, O and small molecules on Ru, Rh and Ir, derived from measurements, the mean absolute error was 0.33 eV (29% of the mean size) in rev-vdW-DF2, 0.49 (43%) in r²SCAN+rVV10, 0.33 (29%) in optB88-vdW and 0.29 (25%) in RPBE. In rev-vdW-DF2, all of them were too strong. RPBE's error is mostly that of NH₃ and two alkanes, which it binds too weakly or not at all. In rev-vdW-DF2, 7 differences between them of over 0.2 eV (0.61 on average) were 25% off, and 100% had the right sign. So rev-vdW-DF2 missed our pass mark (0.2 eV and 25%, with differences under 50% off and 85% right in sign). Trends between faces are barely tested. No measured case had a halogen, a precursor or a large ligand, or was on Mo or a compound."], "members": [{"member": "CoSi₂(110)", "rev-vdW-DF2": 2.41, "r²SCAN+rVV10": 2.54, "optB88-vdW": 2.41, "RPBE": 3.89}, {"member": "Ir(111)", "rev-vdW-DF2": 1.67, "r²SCAN+rVV10": 1.82, "optB88-vdW": 1.67, "RPBE": 3.17}, {"member": "NiSi(111)", "rev-vdW-DF2": 2.29, "r²SCAN+rVV10": 2.5, "optB88-vdW": 2.26, "RPBE": 3.6}, {"member": "Rh(111)", "rev-vdW-DF2": 2.17, "r²SCAN+rVV10": 2.37, "optB88-vdW": 2.2, "RPBE": 3.88}, {"member": "Ru(0001)", "rev-vdW-DF2": 2.12, "r²SCAN+rVV10": 2.32, "optB88-vdW": 2.23, "RPBE": 3.91}, {"member": "Ru(10-15)", "rev-vdW-DF2": 1.77, "r²SCAN+rVV10": 2.01, "optB88-vdW": 1.81, "RPBE": 3.34}, {"member": "δ-Ni₂Si(100)", "rev-vdW-DF2": 2.65, "r²SCAN+rVV10": 2.94, "optB88-vdW": 2.63, "RPBE": 3.93}], "agreement": {"margin": 0.05, "all methods but RPBE": {"on_each_member's_sign": {"agree": 7, "disagree": 0}, "on_each_pair's_order": {"agree": 18, "disagree": 0, "too_close_to_tell": 3}}, "all methods": {"on_each_member's_sign": {"agree": 7, "disagree": 0}, "on_each_pair's_order": {"agree": 12, "disagree": 2, "too_close_to_tell": 7}}, "r²SCAN+rVV10 against rev-vdW-DF2": {"on_each_member's_sign": {"agree": 7, "disagree": 0}, "on_each_pair's_order": {"agree": 19, "disagree": 0, "too_close_to_tell": 2}, "mean_difference": 0.203, "mean_absolute_difference_as_percent_of_the_mean_size": 9.4, "mean_absolute_difference_in_changes_between_members_as_percent_of_their_mean_size": 15.3}, "optB88-vdW against rev-vdW-DF2": {"on_each_member's_sign": {"agree": 7, "disagree": 0}, "on_each_pair's_order": {"agree": 19, "disagree": 0, "too_close_to_tell": 2}, "mean_difference": 0.0186, "mean_absolute_difference_as_percent_of_the_mean_size": 1.5, "mean_absolute_difference_in_changes_between_members_as_percent_of_their_mean_size": 13.0}, "RPBE against rev-vdW-DF2": {"on_each_member's_sign": {"agree": 7, "disagree": 0}, "on_each_pair's_order": {"agree": 13, "disagree": 2, "too_close_to_tell": 6}, "mean_difference": 1.52, "mean_absolute_difference_as_percent_of_the_mean_size": 70.6, "mean_absolute_difference_in_changes_between_members_as_percent_of_their_mean_size": 55.1}}}]}